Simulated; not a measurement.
{"material": "Nb₃Ge on diamond(111)", "family": "contacts to diamond", "design": {"semiconductor": "diamond", "face": "(111)", "contact": "Nb3Ge", "termination": null}, "name": "Nb₃Ge on diamond(111)", "semiconductor": "diamond", "semiconductor_face": "(111)", "contact": "Nb3Ge", "contact_structure": "A15", "contact_space_group": "Pm-3n", "spin": "none, so any magnetic order is left out", "terminating_element": null, "segregated_element": null, "method": "Periodic cells of alternating semiconductor and contact, each with two interfaces and its own orientation of the contact, which takes the strain. The learned potential PET-MAD chose each cell's endings and arrangement. Our DFT code then relaxed all but the semiconductor's middle in r²SCAN (PAW, 480 eV). A barrier joins r²SCAN's Fermi level to the bulk's HSE06 band edges through the electrostatic potential in that middle, with spin–orbit coupling in the valence edge. It and the interface energy are means of the cell's two interfaces. The interface energy is against the bulk semiconductor and the strained contact, whose strain energy is the learned potential's, at the chemical potentials given, which are in the middle of any range that is left free, and against the pure element for any added atoms. That with no reservoir has each cell at the potentials that favour it least, of those that the two crystals allow. A relaxation has settled once its forces are under 0.12 eV/Å and the next step promises under 0.03 eV, or once they are under 0.35 eV/Å and two steps have gained under 0.03 eV.", "check_against_measurements": {"summary": "This method failed its comparison with measurements on such contacts. Against published hole barriers of 38 contacts on bare or terminated diamond, it was 0.62 eV off (root mean square), and 0.31 eV too high on average. The difference between two contacts or terminations was 0.66 eV off, which ties with the 0.67 eV of predicting none. Compounds and interface energies are unchecked. That comparison came before terminated faces were made to keep their order, and a rerun of most of those cases was no better. The calculated gap is 5.30 eV, against a measured 5.47 (as quoted by Baumann and Nemanich, Journal of Applied Physics 83, 2072, 1998). So these values are this method's, and aren't known to be a real contact's.", "properties": {}}, "notes": ["every interface is clean and at 0 K; the search lets the outer 3 to 4 Å of each crystal mix, which for a reactive metal can take up most or all of the contact, as that may be only 11 Å thick", "the search is short and can miss the lowest arrangement, and the barriers have no image lowering or band bending", "the k-mesh is shifted to leave out the zone's centre, so states at a band's very edge aren't sampled; a negative barrier means that the Fermi level lies in the band, and its size is rough", "VASP supplied the band edges' small steps from the k-mesh to the true extrema, and the spin–orbit shift"], "electron_barrier_eV": 3.99, "hole_barrier_eV": 1.31, "hse06_band_gap_eV": 5.3, "interface_energy_J_per_m2": 3.27, "interface_energy_with_no_reservoir_J_per_m2": 3.29, "values_are": "means over the cells", "cells_without_a_result": 0, "barrier_standard_error_eV": 0.1, "barrier_standard_error_is": "from the 0.14 eV by which such a contact's cells usually scatter", "chemical_potentials_against_the_elements_eV": {"C": 0.0, "Nb": -0.22, "Ge": -0.67}, "cells": [{"contact_face": "(111)", "contact_strains_percent": [3.8, 3.8], "area_angstrom2": 49.4, "formula": "C163Ge10Nb29", "electron_barrier_eV": 4.03, "hole_barrier_eV": 1.27, "interface_energy_J_per_m2": 3.12, "rough_electron_barriers_at_the_semiconductors_upper_and_lower_faces_from_the_field_in_its_middle_eV": [3.88, 4.19], "k_mesh": [4, 4, 1], "largest_force_eV_per_angstrom": 0.17, "relaxation_settled": true, "thickest_mixed_layer_angstrom": 0.0, "contact_atoms": 39, "contact_atoms_over_3.6_angstrom_from_the_semiconductors": 28, "structure_from_the_learned_potential": {"lattice_angstrom": [[7.553, 0.0, 0.0], [-3.777, 6.541, 0.0], [-2.663, -1.638, 33.167]], "species": ["Ge", "Nb", "Nb", "Nb", "Ge", "Nb", "Ge", "Nb", "Nb", "Nb", "C", "C", "C", "C", "C", "C", "C", "C", "C", "C", "C", "C", "C", "C", "C", "C", "C", "C", "C", "C", "C", "C", "C", "C", "C", "C", "C", "C", "C", "C", "C", "C", "C", "C", "C", "C", "C", "C", "C", "C", "C", "C", "C", "C", "C", "C", "C", "C", "C", "C", "C", "C", "C", "C", "C", "C", "C", "C", "C", "C", "C", "C", "C", "C", "C", "C", "C", "C", "C", "C", "C", "C", "C", "C", "C", "C", "C", "C", "C", "C", "C", "C", "C", "C", "C", "C", "C", "C", "C", "C", "C", "C", "C", "C", "C", "C", "C", "C", "C", "C", "C", "C", "C", "C", "C", "C", "C", "C", "C", "C", "C", "C", "C", "C", "C", "C", "C", "C", "C", "C", "C", "C", "C", "C", "C", "C", "C", "C", "C", "C", "C", "C", "C", "C", "C", "C", "C", "C", "C", "C", "C", "C", "C", "C", "C", "C", "C", "C", "C", "C", "C", "C", "C", "C", "C", "C", "C", "C", "C", "C", "C", "C", "C", "Nb", "Nb", "Nb", "Ge", "Nb", "Ge", "Nb", "Nb", "Nb", "Ge", "Nb", "Nb", "Nb", "Ge", "Nb", "Nb", "Nb", "Ge", "Nb", "Nb", "Nb", "Ge", "Nb", "Nb", "Nb", "Ge", "Nb", "Nb", "Nb"], "cartesian_positions_angstrom": [[0.333, 2.28, -13.122], [3.157, 6.27, -12.376], [-1.606, 4.164, -12.147], [2.931, 2.932, -12.15], [0.464, 6.414, -12.065], [1.0, 4.284, -10.581], [4.007, 4.862, -10.43], [0.237, 1.59, -10.354], [4.825, 1.742, -10.281], [-1.331, 6.514, -10.268], [2.475, 2.583, -10.051], [6.295, 0.763, -8.529], [2.518, 2.857, -8.522], [0.019, 2.941, -8.513], [1.272, 5.091, -8.498], [3.788, 5.06, -8.468], [-1.251, 5.124, -8.47], [3.777, 0.728, -8.453], [5.035, 2.914, -8.451], [1.253, 0.725, -8.44], [2.525, 5.825, -8.046], [-1.255, 3.658, -8.046], [-0.004, 1.479, -8.0], [1.272, 3.639, -7.996], [0.02, 5.811, -7.974], [3.781, 3.616, -7.981], [5.043, 1.466, -7.966], [-2.513, 5.813, -7.961], [2.519, 1.44, -7.93], [2.521, 5.823, -6.442], [-1.255, 3.654, -6.442], [1.262, 3.63, -6.432], [-0.006, 1.466, -6.423], [0.007, 5.822, -6.412], [3.768, 3.628, -6.429], [-2.524, 5.819, -6.412], [2.52, 1.454, -6.405], [5.041, 1.456, -6.408], [0.006, 4.365, -5.917], [-1.258, 2.2, -5.921], [7.548, 0.008, -5.912], [2.516, 4.363, -5.922], [-2.523, 4.364, -5.916], [1.26, 2.179, -5.912], [5.041, 0.004, -5.908], [3.776, 2.18, -5.901], [2.519, 0.002, -5.894], [0.0, 4.36, -4.366], [5.034, 4.359, -4.368], [1.257, 2.179, -4.368], [7.546, 0.002, -4.364], [2.515, 4.366, -4.372], [-1.261, 2.181, -4.37], [3.777, 2.179, -4.362], [1.263, 6.541, -4.362], [-1.26, 6.538, -4.355], [5.034, 2.909, -3.85], [3.775, 5.088, -3.852], [6.293, 0.729, -3.849], [-0.001, 2.905, -3.853], [-1.26, 5.085, -3.85], [1.255, 0.725, -3.85], [2.517, 2.91, -3.853], [1.259, 5.089, -3.851], [3.777, 0.726, -3.851], [5.036, 2.907, -2.313], [3.777, 5.088, -2.313], [6.294, 0.727, -2.313], [0.0, 2.907, -2.313], [-1.259, 5.088, -2.313], [1.259, 0.727, -2.313], [2.518, 2.907, -2.313], [1.259, 5.088, -2.313], [3.777, 0.727, -2.313], [-1.259, 3.634, -1.799], [-2.518, 5.814, -1.799], [0.0, 1.454, -1.799], [1.259, 3.634, -1.799], [0.0, 5.814, -1.799], [2.518, 1.454, -1.799], [3.777, 3.634, -1.799], [2.518, 5.814, -1.799], [5.036, 1.454, -1.799], [-1.259, 3.634, -0.257], [-2.518, 5.814, -0.257], [0.0, 1.454, -0.257], [1.259, 3.634, -0.257], [0.0, 5.814, -0.257], [2.518, 1.454, -0.257], [3.777, 3.634, -0.257], [2.518, 5.814, -0.257], [5.036, 1.454, -0.257], [0.0, 4.361, 0.257], [-1.259, 6.541, 0.257], [1.259, 2.18, 0.257], [2.518, 4.361, 0.257], [1.259, 6.541, 0.257], [3.777, 2.18, 0.257], [5.036, 4.361, 0.257], [0.0, 0.0, 0.257], [-1.259, 2.18, 0.257], [0.0, 4.361, 1.799], [-1.259, 6.541, 1.799], [1.259, 2.18, 1.799], [2.518, 4.361, 1.799], [1.259, 6.541, 1.799], [3.777, 2.18, 1.799], [5.036, 4.361, 1.799], [0.0, 0.0, 1.799], [-1.259, 2.18, 1.799], [1.259, 5.088, 2.313], [3.777, 0.727, 2.313], [2.518, 2.907, 2.313], [3.777, 5.088, 2.313], [6.294, 0.727, 2.313], [5.036, 2.907, 2.313], [-1.259, 5.088, 2.313], [1.259, 0.727, 2.313], [0.0, 2.907, 2.313], [1.267, 5.088, 3.848], [3.775, 0.729, 3.852], [2.519, 2.904, 3.853], [3.775, 5.089, 3.852], [6.294, 0.724, 3.852], [5.036, 2.911, 3.848], [-1.261, 5.084, 3.853], [1.262, 0.726, 3.85], [-0.003, 2.904, 3.851], [-0.0, 1.449, 4.359], [2.519, 1.453, 4.369], [-1.26, 3.631, 4.364], [2.521, 5.815, 4.372], [3.78, 3.633, 4.359], [5.033, 1.46, 4.36], [0.004, 5.81, 4.358], [1.256, 3.632, 4.365], [-2.518, 5.814, 4.369], [-0.005, 1.452, 5.9], [-2.52, 5.82, 5.919], [5.03, 1.457, 5.91], [1.256, 3.627, 5.914], [2.525, 5.813, 5.914], [2.515, 1.459, 5.913], [3.778, 3.637, 5.912], [0.005, 5.815, 5.908], [-1.254, 3.638, 5.921], [1.251, 2.17, 6.401], [2.525, -0.0, 6.402], [6.286, 2.175, 6.408], [-2.517, 4.366, 6.427], [2.516, 4.358, 6.42], [5.044, 0.005, 6.411], [0.001, 0.007, 6.433], [0.004, 4.364, 6.437], [3.774, 2.188, 6.434], [1.246, 2.167, 7.94], [-1.266, 2.177, 7.972], [2.512, 0.007, 7.972], [2.503, 4.363, 7.979], [5.02, 0.012, 7.978], [-2.519, 4.366, 8.007], [0.015, 0.01, 8.014], [-0.0, 4.362, 8.04], [3.763, 2.186, 8.044], [-0.008, 2.886, 8.438], [1.288, 0.726, 8.435], [2.464, 2.91, 8.451], [1.257, 5.102, 8.44], [3.766, 0.729, 8.458], [3.772, 5.089, 8.484], [6.294, 0.717, 8.49], [-1.267, 5.103, 8.497], [5.043, 2.919, 8.515], [-1.046, 2.174, 10.308], [2.314, 5.512, 10.318], [2.785, 0.143, 10.34], [1.765, 2.783, 10.386], [-2.569, 4.485, 10.402], [4.976, 0.64, 11.905], [0.346, 4.291, 12.091], [0.731, 1.014, 12.156], [3.507, 2.912, 12.3], [-2.298, 4.97, 13.129], [3.192, 0.609, 13.747], [2.381, 5.428, 13.596], [6.271, 2.235, 13.61], [1.443, 2.807, 14.364], [-0.404, 4.916, 15.117], [4.264, 3.281, 15.11], [0.464, 0.053, 15.117], [5.225, 0.587, 15.81], [-0.472, 2.751, 16.529], [2.379, 1.11, 16.578], [2.392, 4.432, 16.559], [-2.361, 4.957, 17.305], [7.121, 0.566, 18.006], [0.468, 5.48, 18.0], [4.203, 2.236, 18.007], [1.458, 2.775, 18.758], [3.234, 4.914, 19.524], [-1.314, 3.185, 19.338], [2.344, 0.133, 19.488]]}, "structure_relaxed_in_r2scan": {"lattice_angstrom": [[7.553, 0.0, 0.0], [-3.777, 6.541, 0.0], [-2.649, -1.564, 33.088]], "species": ["Ge", "Nb", "Nb", "Nb", "Ge", "Nb", "Ge", "Nb", "Nb", "Nb", "C", "C", "C", "C", "C", "C", "C", "C", "C", "C", "C", "C", "C", "C", "C", "C", "C", "C", "C", "C", "C", "C", "C", "C", "C", "C", "C", "C", "C", "C", "C", "C", "C", "C", "C", "C", "C", "C", "C", "C", "C", "C", "C", "C", "C", "C", "C", "C", "C", "C", "C", "C", "C", "C", "C", "C", "C", "C", "C", "C", "C", "C", "C", "C", "C", "C", "C", "C", "C", "C", "C", "C", "C", "C", "C", "C", "C", "C", "C", "C", "C", "C", "C", "C", "C", "C", "C", "C", "C", "C", "C", "C", "C", "C", "C", "C", "C", "C", "C", "C", "C", "C", "C", "C", "C", "C", "C", "C", "C", "C", "C", "C", "C", "C", "C", "C", "C", "C", "C", "C", "C", "C", "C", "C", "C", "C", "C", "C", "C", "C", "C", "C", "C", "C", "C", "C", "C", "C", "C", "C", "C", "C", "C", "C", "C", "C", "C", "C", "C", "C", "C", "C", "C", "C", "C", "C", "C", "C", "C", "C", "C", "C", "C", "Nb", "Nb", "Nb", "Ge", "Nb", "Ge", "Nb", "Nb", "Nb", "Ge", "Nb", "Nb", "Nb", "Ge", "Nb", "Nb", "Nb", "Ge", "Nb", "Nb", "Nb", "Ge", "Nb", "Nb", "Nb", "Ge", "Nb", "Nb", "Nb"], "cartesian_positions_angstrom": [[0.327, 2.287, -13.11], [3.135, 6.281, -12.368], [-1.557, 4.199, -12.104], [2.978, 2.93, -12.129], [0.399, 6.412, -12.066], [1.034, 4.265, -10.563], [3.975, 4.899, -10.44], [0.168, 1.58, -10.379], [4.853, 1.66, -10.253], [-1.411, 6.546, -10.308], [2.502, 2.568, -10.07], [6.304, 0.758, -8.52], [2.518, 2.854, -8.516], [0.011, 2.93, -8.505], [1.264, 5.088, -8.499], [3.777, 5.058, -8.463], [-1.261, 5.121, -8.476], [3.765, 0.711, -8.451], [5.035, 2.913, -8.463], [1.253, 0.716, -8.435], [2.517, 5.821, -8.046], [-1.256, 3.652, -8.061], [-0.001, 1.471, -7.979], [1.264, 3.632, -7.994], [0.011, 5.801, -7.983], [3.776, 3.61, -7.988], [5.042, 1.458, -7.969], [-2.529, 5.802, -7.956], [2.515, 1.437, -7.937], [2.52, 5.82, -6.446], [-1.255, 3.64, -6.444], [1.266, 3.627, -6.428], [-0.002, 1.464, -6.415], [0.004, 5.812, -6.417], [3.767, 3.624, -6.427], [-2.523, 5.807, -6.406], [2.518, 1.446, -6.403], [5.036, 1.451, -6.41], [0.003, 4.359, -5.926], [-1.261, 2.188, -5.918], [7.55, 0.003, -5.918], [2.517, 4.361, -5.924], [-2.519, 4.353, -5.92], [1.262, 2.18, -5.906], [5.038, -0.004, -5.921], [3.775, 2.177, -5.907], [2.517, -0.007, -5.9], [0.002, 4.36, -4.374], [5.034, 4.357, -4.371], [1.258, 2.182, -4.364], [7.55, 0.001, -4.369], [2.519, 4.363, -4.373], [-1.259, 2.183, -4.366], [3.779, 2.18, -4.366], [1.261, 6.54, -4.371], [-1.257, 6.537, -4.362], [5.036, 2.908, -3.854], [3.776, 5.088, -3.858], [6.293, 0.726, -3.856], [0.0, 2.91, -3.855], [-1.258, 5.083, -3.856], [1.259, 0.726, -3.855], [2.518, 2.908, -3.855], [1.26, 5.087, -3.858], [3.778, 0.726, -3.853], [5.036, 2.907, -2.313], [3.777, 5.088, -2.313], [6.294, 0.727, -2.313], [0.0, 2.907, -2.313], [-1.259, 5.088, -2.313], [1.259, 0.727, -2.313], [2.518, 2.907, -2.313], [1.259, 5.088, -2.313], [3.777, 0.727, -2.313], [-1.259, 3.634, -1.799], [-2.518, 5.814, -1.799], [0.0, 1.454, -1.799], [1.259, 3.634, -1.799], [0.0, 5.814, -1.799], [2.518, 1.454, -1.799], [3.777, 3.634, -1.799], [2.518, 5.814, -1.799], [5.036, 1.454, -1.799], [-1.259, 3.634, -0.257], [-2.518, 5.814, -0.257], [0.0, 1.454, -0.257], [1.259, 3.634, -0.257], [0.0, 5.814, -0.257], [2.518, 1.454, -0.257], [3.777, 3.634, -0.257], [2.518, 5.814, -0.257], [5.036, 1.454, -0.257], [0.0, 4.361, 0.257], [-1.259, 6.541, 0.257], [1.259, 2.18, 0.257], [2.518, 4.361, 0.257], [1.259, 6.541, 0.257], [3.777, 2.18, 0.257], [5.036, 4.361, 0.257], [0.0, 0.0, 0.257], [-1.259, 2.18, 0.257], [0.0, 4.361, 1.799], [-1.259, 6.541, 1.799], [1.259, 2.18, 1.799], [2.518, 4.361, 1.799], [1.259, 6.541, 1.799], [3.777, 2.18, 1.799], [5.036, 4.361, 1.799], [0.0, 0.0, 1.799], [-1.259, 2.18, 1.799], [1.259, 5.088, 2.313], [3.777, 0.727, 2.313], [2.518, 2.907, 2.313], [3.777, 5.088, 2.313], [6.294, 0.727, 2.313], [5.036, 2.907, 2.313], [-1.259, 5.088, 2.313], [1.259, 0.727, 2.313], [0.0, 2.907, 2.313], [1.258, 5.086, 3.856], [3.778, 0.726, 3.856], [2.518, 2.907, 3.857], [3.778, 5.087, 3.856], [6.292, 0.726, 3.854], [5.034, 2.905, 3.857], [-1.258, 5.086, 3.857], [1.258, 0.725, 3.858], [0.0, 2.906, 3.855], [-0.004, 1.452, 4.366], [2.52, 1.453, 4.365], [-1.258, 3.632, 4.368], [2.517, 5.814, 4.366], [3.778, 3.633, 4.369], [5.034, 1.454, 4.37], [0.001, 5.812, 4.368], [1.256, 3.634, 4.37], [-2.517, 5.812, 4.367], [-0.003, 1.445, 5.911], [-2.515, 5.814, 5.918], [5.033, 1.454, 5.922], [1.258, 3.632, 5.916], [2.517, 5.814, 5.913], [2.518, 1.453, 5.915], [3.78, 3.631, 5.918], [0.006, 5.808, 5.92], [-1.258, 3.634, 5.924], [1.251, 2.172, 6.404], [2.523, -0.005, 6.397], [6.29, 2.176, 6.414], [-2.515, 4.362, 6.422], [2.521, 4.358, 6.409], [5.036, 0.003, 6.422], [0.002, -0.005, 6.42], [0.001, 4.359, 6.439], [3.776, 2.184, 6.437], [1.244, 2.162, 7.958], [-1.263, 2.178, 7.98], [2.518, -0.0, 7.973], [2.509, 4.352, 7.958], [5.025, 0.001, 7.999], [-2.513, 4.368, 8.003], [0.015, -0.006, 8.008], [0.007, 4.361, 8.052], [3.769, 2.184, 8.044], [-0.001, 2.893, 8.452], [1.276, 0.719, 8.43], [2.474, 2.901, 8.449], [1.274, 5.093, 8.465], [3.769, 0.73, 8.461], [3.767, 5.079, 8.483], [6.301, 0.708, 8.494], [-1.252, 5.101, 8.504], [5.043, 2.918, 8.51], [-1.056, 2.167, 10.303], [2.389, 5.574, 10.335], [2.763, 0.178, 10.358], [1.897, 2.894, 10.392], [-2.566, 4.455, 10.434], [4.977, 0.655, 11.898], [0.377, 4.382, 12.071], [0.782, 1.145, 12.123], [3.582, 2.978, 12.304], [-2.284, 5.055, 13.097], [3.204, 0.678, 13.719], [2.363, 5.495, 13.633], [6.308, 2.254, 13.63], [1.473, 2.88, 14.352], [-0.367, 4.995, 15.088], [4.288, 3.334, 15.092], [0.451, 0.142, 15.065], [5.235, 0.651, 15.79], [-0.477, 2.827, 16.483], [2.404, 1.175, 16.541], [2.424, 4.503, 16.529], [-2.346, 5.027, 17.242], [7.152, 0.629, 17.96], [0.46, 5.545, 17.947], [4.228, 2.319, 17.943], [1.458, 2.846, 18.683], [3.213, 4.994, 19.428], [-1.314, 3.254, 19.315], [2.316, 0.201, 19.386]]}}, {"contact_face": "(111)", "contact_strains_percent": [3.8, 3.8], "area_angstrom2": 49.4, "formula": "C165Ge10Nb30", "electron_barrier_eV": 3.95, "hole_barrier_eV": 1.35, "interface_energy_J_per_m2": 3.42, "k_mesh": [4, 4, 1], "largest_force_eV_per_angstrom": 0.12, "relaxation_settled": true, "thickest_mixed_layer_angstrom": 0.0, "contact_atoms": 40, "contact_atoms_over_3.6_angstrom_from_the_semiconductors": 27, "structure_from_the_learned_potential": {"lattice_angstrom": [[7.553, 0.0, 0.0], [-3.777, 6.541, 0.0], [0.003, -0.854, 33.979]], "species": ["Ge", "Nb", "Nb", "Nb", "Ge", "Nb", "Ge", "Nb", "Nb", "C", "C", "C", "C", "C", "C", "C", "C", "C", "C", "C", "C", "C", "C", "C", "C", "C", "C", "C", "C", "C", "C", "C", "C", "C", "C", "C", "C", "C", "C", "C", "C", "C", "C", "C", "C", "C", "C", "C", "C", "C", "C", "C", "C", "C", "C", "C", "C", "C", "C", "C", "C", "C", "C", "C", "C", "C", "C", "C", "C", "C", "C", "C", "C", "C", "C", "C", "C", "C", "C", "C", "C", "C", "C", "C", "C", "C", "C", "C", "C", "C", "C", "C", "C", "C", "C", "C", "C", "C", "C", "C", "C", "C", "C", "C", "C", "C", "C", "C", "C", "C", "C", "C", "C", "C", "C", "C", "C", "C", "C", "C", "C", "C", "C", "C", "C", "C", "C", "C", "C", "C", "C", "C", "C", "C", "C", "C", "C", "C", "C", "C", "C", "C", "C", "C", "C", "C", "C", "C", "C", "C", "C", "C", "C", "C", "C", "C", "C", "C", "C", "C", "C", "C", "C", "C", "C", "C", "C", "C", "C", "C", "C", "C", "C", "C", "Nb", "Nb", "Nb", "Ge", "Nb", "Nb", "Nb", "Ge", "Nb", "Nb", "Nb", "Ge", "Nb", "Nb", "Nb", "Ge", "Nb", "Nb", "Nb", "Ge", "Nb", "Nb", "Nb", "Ge", "Nb", "Nb", "Nb", "Ge", "Nb", "Nb", "Nb"], "cartesian_positions_angstrom": [[4.405, 5.283, -12.847], [-0.248, 1.348, -12.167], [-0.404, 4.774, -12.152], [2.568, 3.196, -11.968], [4.605, 0.883, -11.554], [2.211, 0.374, -10.364], [0.326, 3.078, -10.371], [4.961, 4.085, -10.319], [2.446, 5.551, -10.269], [2.63, 3.069, -9.957], [3.719, 0.718, -8.508], [6.289, 0.687, -8.508], [2.549, 2.935, -8.472], [-1.301, 5.097, -8.482], [5.046, 2.911, -8.464], [3.79, 5.081, -8.43], [0.028, 2.918, -8.442], [1.26, 5.096, -8.434], [1.254, 0.725, -8.422], [5.018, 1.436, -8.104], [-0.018, 5.816, -8.034], [-0.011, 1.438, -8.02], [-1.254, 3.635, -7.989], [2.512, 1.453, -7.965], [2.51, 5.82, -7.95], [-2.525, 5.828, -7.939], [1.269, 3.654, -7.937], [3.8, 3.633, -7.921], [5.026, 1.442, -6.442], [-0.01, 5.809, -6.426], [-0.009, 1.451, -6.425], [-1.254, 3.637, -6.414], [2.516, 1.462, -6.401], [3.783, 3.632, -6.391], [1.264, 3.634, -6.4], [-2.522, 5.814, -6.391], [2.522, 5.811, -6.388], [5.027, -0.004, -5.921], [6.285, 2.173, -5.928], [-0.001, 4.364, -5.902], [2.518, -0.0, -5.905], [1.252, 2.179, -5.903], [3.781, 2.176, -5.904], [2.52, 4.36, -5.893], [7.55, 0.003, -5.899], [-2.512, 4.359, -5.892], [6.287, 2.18, -4.368], [1.253, 6.538, -4.364], [-0.004, 4.362, -4.36], [2.513, 4.36, -4.356], [2.519, -0.001, -4.357], [1.255, 2.177, -4.36], [3.777, 2.174, -4.36], [-0.003, 0.002, -4.36], [-2.511, 4.358, -4.357], [5.031, 2.904, -3.848], [3.776, 5.085, -3.848], [6.289, 0.726, -3.852], [-0.003, 2.906, -3.855], [-1.258, 5.085, -3.845], [1.256, 0.726, -3.847], [2.516, 2.904, -3.848], [1.254, 5.085, -3.848], [3.778, 0.727, -3.848], [5.036, 2.907, -2.313], [3.777, 5.088, -2.313], [6.294, 0.727, -2.313], [0.0, 2.907, -2.313], [-1.259, 5.088, -2.313], [1.259, 0.727, -2.313], [2.518, 2.907, -2.313], [1.259, 5.088, -2.313], [3.777, 0.727, -2.313], [-1.259, 3.634, -1.799], [-2.518, 5.814, -1.799], [0.0, 1.454, -1.799], [1.259, 3.634, -1.799], [0.0, 5.814, -1.799], [2.518, 1.454, -1.799], [3.777, 3.634, -1.799], [2.518, 5.814, -1.799], [5.036, 1.454, -1.799], [-1.259, 3.634, -0.257], [-2.518, 5.814, -0.257], [0.0, 1.454, -0.257], [1.259, 3.634, -0.257], [0.0, 5.814, -0.257], [2.518, 1.454, -0.257], [3.777, 3.634, -0.257], [2.518, 5.814, -0.257], [5.036, 1.454, -0.257], [0.0, 4.361, 0.257], [-1.259, 6.541, 0.257], [1.259, 2.18, 0.257], [2.518, 4.361, 0.257], [1.259, 6.541, 0.257], [3.777, 2.18, 0.257], [5.036, 4.361, 0.257], [0.0, 0.0, 0.257], [-1.259, 2.18, 0.257], [0.0, 4.361, 1.799], [-1.259, 6.541, 1.799], [1.259, 2.18, 1.799], [2.518, 4.361, 1.799], [1.259, 6.541, 1.799], [3.777, 2.18, 1.799], [5.036, 4.361, 1.799], [0.0, 0.0, 1.799], [-1.259, 2.18, 1.799], [1.259, 5.088, 2.313], [3.777, 0.727, 2.313], [2.518, 2.907, 2.313], [3.777, 5.088, 2.313], [6.294, 0.727, 2.313], [5.036, 2.907, 2.313], [-1.259, 5.088, 2.313], [1.259, 0.727, 2.313], [0.0, 2.907, 2.313], [1.26, 5.086, 3.85], [3.777, 0.727, 3.856], [2.514, 2.906, 3.849], [3.779, 5.094, 3.85], [6.298, 0.728, 3.85], [5.038, 2.906, 3.846], [-1.256, 5.089, 3.846], [1.26, 0.727, 3.848], [0.005, 2.913, 3.849], [-2.51, 5.819, 4.366], [-1.255, 3.634, 4.364], [3.779, 3.634, 4.356], [2.514, 5.82, 4.358], [0.002, 1.458, 4.366], [5.043, 1.454, 4.368], [1.259, 3.631, 4.364], [2.514, 1.455, 4.37], [0.002, 5.812, 4.368], [3.778, 3.63, 5.892], [-2.508, 5.809, 5.905], [2.512, 5.813, 5.899], [-1.258, 3.628, 5.908], [1.254, 3.624, 5.901], [5.04, 1.45, 5.916], [-0.004, 1.451, 5.923], [2.511, 1.454, 5.924], [-0.002, 5.815, 5.92], [2.512, 4.357, 6.386], [-2.513, 4.358, 6.392], [0.006, 4.357, 6.409], [7.556, -0.015, 6.394], [3.783, 2.177, 6.413], [1.244, 2.175, 6.442], [6.29, 2.176, 6.432], [2.52, 0.008, 6.437], [5.029, -0.001, 6.445], [2.522, 4.334, 7.9], [-2.519, 4.364, 7.929], [-0.001, 4.352, 7.972], [3.77, 6.536, 7.96], [3.776, 2.185, 7.977], [-1.264, 2.18, 8.034], [5.052, 0.008, 8.029], [-1.268, 6.545, 8.036], [1.229, 2.166, 8.069], [2.499, 2.897, 8.408], [3.77, 5.045, 8.42], [-1.265, 5.089, 8.42], [5.031, 2.94, 8.464], [1.291, 5.063, 8.484], [-0.031, 2.924, 8.492], [1.226, 0.689, 8.508], [6.312, 0.718, 8.498], [3.789, 0.748, 8.571], [1.51, 4.968, 9.94], [3.783, 0.972, 10.098], [3.635, 6.309, 10.254], [3.477, 3.217, 10.271], [-1.092, 3.976, 10.308], [0.662, 2.194, 11.327], [2.587, 0.121, 11.523], [5.272, 1.684, 11.668], [1.664, 4.992, 11.865], [4.453, 4.497, 12.565], [2.586, 2.262, 13.186], [-0.341, 3.908, 13.226], [7.188, 0.584, 13.242], [4.394, 0.104, 13.935], [5.367, 2.765, 14.645], [-2.141, 6.097, 14.658], [2.529, 4.438, 14.731], [0.664, 2.245, 15.391], [3.483, 1.707, 16.115], [-0.29, 4.96, 16.118], [6.353, 0.092, 16.129], [4.456, 4.439, 16.849], [1.629, 0.613, 17.57], [1.611, 3.907, 17.559], [-1.242, 2.245, 17.576], [4.444, 0.083, 18.312], [3.496, 6.114, 19.054], [3.482, 2.772, 19.007], [-1.199, 4.445, 19.021], [0.674, 2.244, 19.741], [1.632, 4.912, 20.442], [5.381, 1.772, 20.528], [2.564, 0.093, 20.523]]}, "structure_relaxed_in_r2scan": {"lattice_angstrom": [[7.553, 0.0, 0.0], [-3.777, 6.541, 0.0], [0.063, -0.729, 33.792]], "species": ["Ge", "Nb", "Nb", "Nb", "Ge", "Nb", "Ge", "Nb", "Nb", "C", "C", "C", "C", "C", "C", "C", "C", "C", "C", "C", "C", "C", "C", "C", "C", "C", "C", "C", "C", "C", "C", "C", "C", "C", "C", "C", "C", "C", "C", "C", "C", "C", "C", "C", "C", "C", "C", "C", "C", "C", "C", "C", "C", "C", "C", "C", "C", "C", "C", "C", "C", "C", "C", "C", "C", "C", "C", "C", "C", "C", "C", "C", "C", "C", "C", "C", "C", "C", "C", "C", "C", "C", "C", "C", "C", "C", "C", "C", "C", "C", "C", "C", "C", "C", "C", "C", "C", "C", "C", "C", "C", "C", "C", "C", "C", "C", "C", "C", "C", "C", "C", "C", "C", "C", "C", "C", "C", "C", "C", "C", "C", "C", "C", "C", "C", "C", "C", "C", "C", "C", "C", "C", "C", "C", "C", "C", "C", "C", "C", "C", "C", "C", "C", "C", "C", "C", "C", "C", "C", "C", "C", "C", "C", "C", "C", "C", "C", "C", "C", "C", "C", "C", "C", "C", "C", "C", "C", "C", "C", "C", "C", "C", "C", "C", "Nb", "Nb", "Nb", "Ge", "Nb", "Nb", "Nb", "Ge", "Nb", "Nb", "Nb", "Ge", "Nb", "Nb", "Nb", "Ge", "Nb", "Nb", "Nb", "Ge", "Nb", "Nb", "Nb", "Ge", "Nb", "Nb", "Nb", "Ge", "Nb", "Nb", "Nb"], "cartesian_positions_angstrom": [[4.19, 5.276, -12.766], [-0.469, 1.274, -11.996], [-0.656, 4.676, -12.101], [2.366, 3.154, -11.987], [4.402, 0.874, -11.521], [2.164, 0.111, -10.33], [0.313, 3.082, -10.354], [4.84, 3.813, -10.434], [2.442, 5.522, -10.301], [2.618, 3.173, -9.968], [3.722, 0.711, -8.51], [6.294, 0.706, -8.505], [2.536, 2.943, -8.473], [-1.291, 5.084, -8.495], [5.036, 2.897, -8.473], [3.793, 5.072, -8.462], [0.022, 2.918, -8.438], [1.247, 5.087, -8.443], [1.242, 0.746, -8.44], [5.015, 1.431, -8.104], [-0.018, 5.814, -8.042], [-0.013, 1.45, -8.023], [-1.265, 3.63, -7.996], [2.508, 1.458, -7.99], [2.513, 5.818, -7.99], [-2.526, 5.825, -7.982], [1.267, 3.653, -7.933], [3.794, 3.632, -7.93], [5.033, 1.442, -6.454], [-0.006, 5.812, -6.427], [-0.007, 1.451, -6.431], [-1.255, 3.641, -6.426], [2.517, 1.463, -6.415], [3.784, 3.635, -6.4], [1.265, 3.639, -6.402], [-2.517, 5.82, -6.407], [2.522, 5.811, -6.404], [5.032, -0.0, -5.933], [6.29, 2.179, -5.935], [-0.0, 4.365, -5.91], [2.518, 0.005, -5.919], [1.255, 2.182, -5.914], [3.782, 2.175, -5.921], [2.523, 4.362, -5.898], [7.552, 0.003, -5.912], [-2.512, 4.364, -5.904], [6.292, 2.18, -4.376], [1.258, 6.541, -4.369], [-0.002, 4.362, -4.365], [2.521, 4.362, -4.36], [2.52, 0.002, -4.368], [1.258, 2.18, -4.369], [3.779, 2.177, -4.37], [-0.001, 0.002, -4.363], [-2.514, 4.363, -4.362], [5.035, 2.906, -3.857], [3.778, 5.089, -3.852], [6.293, 0.729, -3.859], [-0.0, 2.907, -3.857], [-1.258, 5.09, -3.853], [1.26, 0.729, -3.856], [2.518, 2.906, -3.855], [1.26, 5.087, -3.856], [3.777, 0.728, -3.857], [5.036, 2.907, -2.313], [3.777, 5.088, -2.313], [6.294, 0.727, -2.313], [0.0, 2.907, -2.313], [-1.259, 5.088, -2.313], [1.259, 0.727, -2.313], [2.518, 2.907, -2.313], [1.259, 5.088, -2.313], [3.777, 0.727, -2.313], [-1.259, 3.634, -1.799], [-2.518, 5.814, -1.799], [0.0, 1.454, -1.799], [1.259, 3.634, -1.799], [0.0, 5.814, -1.799], [2.518, 1.454, -1.799], [3.777, 3.634, -1.799], [2.518, 5.814, -1.799], [5.036, 1.454, -1.799], [-1.259, 3.634, -0.257], [-2.518, 5.814, -0.257], [0.0, 1.454, -0.257], [1.259, 3.634, -0.257], [0.0, 5.814, -0.257], [2.518, 1.454, -0.257], [3.777, 3.634, -0.257], [2.518, 5.814, -0.257], [5.036, 1.454, -0.257], [0.0, 4.361, 0.257], [-1.259, 6.541, 0.257], [1.259, 2.18, 0.257], [2.518, 4.361, 0.257], [1.259, 6.541, 0.257], [3.777, 2.18, 0.257], [5.036, 4.361, 0.257], [0.0, 0.0, 0.257], [-1.259, 2.18, 0.257], [0.0, 4.361, 1.799], [-1.259, 6.541, 1.799], [1.259, 2.18, 1.799], [2.518, 4.361, 1.799], [1.259, 6.541, 1.799], [3.777, 2.18, 1.799], [5.036, 4.361, 1.799], [0.0, 0.0, 1.799], [-1.259, 2.18, 1.799], [1.259, 5.088, 2.313], [3.777, 0.727, 2.313], [2.518, 2.907, 2.313], [3.777, 5.088, 2.313], [6.294, 0.727, 2.313], [5.036, 2.907, 2.313], [-1.259, 5.088, 2.313], [1.259, 0.727, 2.313], [0.0, 2.907, 2.313], [1.258, 5.087, 3.856], [3.778, 0.726, 3.857], [2.518, 2.904, 3.854], [3.78, 5.089, 3.855], [6.294, 0.725, 3.855], [5.037, 2.905, 3.853], [-1.256, 5.087, 3.857], [1.259, 0.727, 3.857], [0.002, 2.906, 3.853], [-2.514, 5.817, 4.368], [-1.256, 3.631, 4.366], [3.78, 3.632, 4.361], [2.516, 5.816, 4.363], [-0.002, 1.453, 4.368], [5.037, 1.452, 4.367], [1.258, 3.629, 4.368], [2.517, 1.452, 4.373], [0.0, 5.816, 4.372], [3.783, 3.631, 5.898], [-2.51, 5.816, 5.917], [2.513, 5.814, 5.905], [-1.252, 3.632, 5.913], [1.257, 3.625, 5.912], [5.035, 1.452, 5.917], [-0.003, 1.453, 5.926], [2.516, 1.454, 5.929], [0.001, 5.82, 5.922], [2.52, 4.357, 6.388], [-2.508, 4.361, 6.402], [0.006, 4.363, 6.41], [7.55, -0.009, 6.403], [3.783, 2.18, 6.421], [1.248, 2.172, 6.441], [6.288, 2.18, 6.427], [2.524, 0.007, 6.446], [5.031, 0.004, 6.436], [2.525, 4.338, 7.906], [-2.506, 4.371, 7.967], [0.006, 4.363, 7.976], [3.783, 6.539, 7.971], [3.774, 2.187, 7.983], [-1.26, 2.183, 8.034], [5.05, 0.012, 8.007], [-1.258, 6.545, 8.045], [1.234, 2.168, 8.061], [2.495, 2.899, 8.42], [3.773, 5.047, 8.435], [-1.246, 5.103, 8.449], [5.026, 2.937, 8.483], [1.298, 5.078, 8.471], [-0.018, 2.924, 8.482], [1.245, 0.701, 8.502], [6.302, 0.73, 8.472], [3.789, 0.747, 8.564], [1.548, 5.015, 9.928], [3.789, 0.932, 10.106], [3.558, 6.356, 10.231], [3.351, 3.188, 10.342], [-1.13, 3.861, 10.267], [0.678, 2.301, 11.374], [2.466, 0.187, 11.476], [5.12, 1.806, 11.738], [1.622, 5.116, 11.85], [4.394, 4.613, 12.515], [2.566, 2.378, 13.182], [-0.431, 4.046, 13.19], [7.075, 0.731, 13.228], [4.27, 0.178, 13.93], [5.306, 2.857, 14.599], [-2.257, 6.194, 14.636], [2.433, 4.5, 14.72], [0.554, 2.353, 15.352], [3.404, 1.805, 16.1], [-0.426, 5.031, 16.041], [6.248, 0.192, 16.02], [4.35, 4.541, 16.786], [1.505, 0.668, 17.467], [1.525, 4.006, 17.503], [-1.367, 2.299, 17.529], [4.308, 0.149, 18.218], [3.363, 6.193, 18.992], [3.359, 2.836, 18.898], [-1.326, 4.553, 18.919], [0.545, 2.304, 19.63], [1.453, 4.979, 20.309], [5.26, 1.902, 20.432], [2.374, 0.163, 20.432]]}}], "run_times": ["structure search with the learned potential PET-MAD, 2 runs (202 to 205 atoms): 759 to 935 s each on 16 vCPUs (Intel Xeon).", "r²SCAN relaxation in our DFT code, 2 runs (202 to 205 atoms): 391 to 1,917 s each on 16 vCPUs (Intel Xeon).", "r²SCAN single point in our DFT code (202 atoms): 1,063 s on 16 vCPUs (Intel Xeon).", "r²SCAN single point in our DFT code (205 atoms): 316 s on 16 vCPUs (Intel Xeon)."]}